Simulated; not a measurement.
{"material": "amorphous Hf₅₁Al₃₃Zr₁₆ oxide", "family": "amorphous high-κ oxides", "design": {"base": "Hf", "second": "Al", "second_percent": 33, "third": "Zr", "third_percent": 16, "fourth": null, "fourth_percent": 0, "nitrogen": 0}, "nominal_atomic_percent": {"Al": 11.64, "Hf": 17.99, "O": 64.73, "Zr": 5.64}, "method": "One cell of this glass, which learned potentials quenched from the melt and DFT then relaxed. One cell's values scatter about the glass's. Springs kept the hot anions from pairing. So fast a quench leaves more disorder than a real glass has, and the composition may really crystallise or unmix. VASP then calculated the cells in r²SCAN+rVV10 at one k-point, without spin. A cell counts as relaxed if no force is over 0.15 eV/Å. A learned potential proposes how the ions follow a strain or a field, and directions in which it slides are pinned. That can leave one cell's modulus a fifth too high. The moduli are Voigt's averages, an upper bound. Neighbours are counted within 1.32 times the cation's usual distance to its three nearest anions, and their means are over the cations. The mean bond length averages each kind of bond's median. The formation energy is from the elements' crystals and molecules, whose runs had their own cutoff and k-meshes, with no correction. The electrons' responses are plain r²SCAN's. The spectrum is of independent electrons on a finer mesh, with the empty bands raised by HSE06's shift. Tauc's line is fitted where α is 30,000 to 200,000 per cm, and no gap is given where it ends well below the cells' lowest transitions. The index is at 633 nm, from ε∞ in a finite field, with that spectrum's dispersion.", "check_against_measurements": {"summary": "Against measurements on dense films and bulk glasses of oxides and oxynitrides, this method's mean error, and its root-mean-square error in a change, were: density 1% low and 5% (45 cases); Young's modulus 18% low and 21% (29 cases); index 1% high and 3% (34 cases); dielectric constant κ 3% low and 37% (76 cases); Tauc gap 13% low and 23% (31 cases, and 1 with no value). Over amorphous materials of all sorts, they were 1% high and 2% for 50 bond lengths, and 1% high and 13% for 53 coordination numbers. No formation energy or thermal conductivity was compared.", "properties": {"density": {"bar": "met", "least_change_taken_as_resolved": "12%"}, "Young's modulus": {"bar": "missed, with an error in a change of 21% (23% among films), against a bar of 11% and 64% for predicting no change", "least_change_taken_as_resolved": "26%"}, "refractive index": {"bar": "missed, with an error in a change of 4.1% among films, against a bar of 3.5% and 19% for predicting no change", "least_change_taken_as_resolved": "7%"}, "dielectric constant κ": {"bar": "missed, with an error in a change of 37% (45% among films), against a bar of 15% and 90% for predicting no change", "least_change_taken_as_resolved": "57%"}, "Tauc gap": {"bar": "missed, with an error in a change of 23%, against a bar of 9% and 39% for predicting no change", "least_change_taken_as_resolved": "26%"}, "mean bond length": {"bar": "missed, with an error in a change of 2.7% among films, against a bar of 2% and 22% for predicting no change", "least_change_taken_as_resolved": "4%"}, "mean coordination number": {"bar": "missed, with an error in a change of 13% (15% among films), against a bar of 10% and 69% for predicting no change", "least_change_taken_as_resolved": "17%"}}}, "atoms_in_the_cell": {"Al": 12, "Hf": 18, "O": 66, "Zr": 6}, "density_g_per_cm3": 7.127, "youngs_modulus_gpa": 153.063, "mean_coordination": 5.806, "mean_bond_length_angstrom": 2.032, "formation_energy_ev_per_atom": -3.566, "static_dielectric_constant": 16.342, "refractive_index": 2.004, "tauc_gap_ev": 5.703, "bulk_modulus_gpa": 134.046, "shear_modulus_gpa": 58.435, "electronic_dielectric_constant": 3.911, "hse06_gap_between_levels_at_gamma_ev": 5.731, "failures": [], "structure_from_the_learned_potential": {"cubic_cell_side_angstrom": 10.644, "positions_angstrom": {"Al": [[0.589, 6.574, 0.266], [9.967, 10.484, 7.691], [1.14, 1.23, 9.66], [9.78, 6.079, 4.598], [7.613, 4.703, 2.718], [10.61, 3.59, 3.6], [4.609, 6.265, 7.708], [8.272, 8.778, 5.618], [1.953, 5.53, 8.365], [5.795, 10.515, 4.381], [7.944, 10.123, 10.225], [8.614, 1.738, 4.416]], "Hf": [[3.494, 6.76, 0.293], [0.292, 9.605, 4.388], [2.592, 1.477, 4.617], [6.638, 6.517, 10.314], [6.416, 1.504, 1.807], [7.585, 5.904, 6.947], [5.429, 6.981, 4.61], [3.138, 9.262, 5.985], [2.136, 9.637, 1.607], [4.311, 3.734, 10.28], [4.524, 4.361, 2.948], [2.022, 8.733, 8.796], [1.436, 3.679, 0.646], [1.781, 6.844, 3.466], [9.459, 7.585, 8.941], [7.399, 1.716, 7.541], [5.328, 9.109, 1.611], [10.015, 1.088, 1.527]], "O": [[3.252, 3.548, 1.621], [6.155, 7.12, 8.184], [10.549, 2.398, 10.403], [5.07, 0.273, 2.685], [1.573, 0.013, 5.673], [4.834, 5.43, 1.055], [10.503, 4.904, 0.175], [5.231, 2.066, 0.249], [1.776, 8.262, 6.953], [0.679, 6.684, 9.015], [9.836, 0.729, 3.524], [6.998, 7.751, 1.485], [6.204, 5.528, 3.497], [3.286, 5.117, 7.237], [0.561, 5.182, 3.943], [8.535, 0.239, 8.678], [9.088, 5.177, 5.927], [8.835, 8.944, 3.922], [4.45, 2.662, 8.502], [0.178, 7.486, 4.768], [4.227, 0.253, 5.221], [4.102, 9.551, 8.045], [8.82, 6.13, 3.078], [1.734, 5.987, 1.555], [4.579, 7.757, 6.324], [6.065, 0.378, 8.568], [6.259, 3.36, 2.515], [10.62, 9.249, 8.756], [7.268, 7.22, 5.365], [3.525, 8.037, 1.975], [7.637, 8.516, 9.546], [2.578, 4.962, 10.007], [9.678, 9.88, 6.071], [3.768, 10.195, 0.469], [7.944, 3.206, 8.653], [5.67, 5.294, 6.401], [0.543, 8.532, 2.483], [1.825, 0.293, 3.109], [8.623, 7.794, 7.155], [8.821, 3.406, 3.597], [2.293, 0.1, 8.92], [5.643, 8.765, 3.728], [7.128, 0.993, 3.853], [0.495, 2.813, 2.17], [5.105, 7.895, 10.513], [3.272, 7.023, 8.828], [3.61, 5.979, 3.929], [9.018, 10.01, 1.017], [0.909, 0.205, 0.512], [7.646, 4.947, 0.853], [6.088, 2.463, 6.326], [6.529, 10.438, 0.577], [0.257, 1.284, 8.069], [2.535, 2.37, 6.547], [1.774, 8.076, 0.116], [2.441, 8.579, 4.28], [0.764, 4.312, 7.846], [2.498, 2.33, 10.13], [5.314, 5.204, 9.283], [8.272, 5.828, 9.015], [8.299, 2.098, 0.963], [6.801, 9.854, 6.009], [8.953, 1.916, 6.17], [3.926, 3.088, 4.449], [0.774, 2.604, 4.769], [9.686, 7.391, 0.363]], "Zr": [[0.507, 2.771, 6.776], [8.857, 3.783, 10.315], [4.198, 0.726, 9.44], [6.037, 9.094, 7.774], [4.347, 3.422, 6.575], [8.861, 8.059, 2.131]]}}, "structure_relaxed_by_dft": {"cubic_cell_side_angstrom": 10.62, "positions_angstrom": {"Al": [[0.59, 6.559, 0.277], [9.937, 10.474, 7.682], [1.128, 1.24, 9.63], [9.769, 6.058, 4.595], [7.602, 4.683, 2.718], [10.579, 3.579, 3.588], [4.61, 6.254, 7.691], [8.257, 8.748, 5.618], [1.955, 5.534, 8.336], [5.774, 10.489, 4.365], [7.931, 10.093, 10.205], [8.584, 1.724, 4.404]], "Hf": [[3.496, 6.739, 0.287], [0.291, 9.589, 4.388], [2.576, 1.482, 4.603], [6.633, 6.505, 10.295], [6.395, 1.494, 1.791], [7.587, 5.869, 6.937], [5.419, 6.952, 4.614], [3.124, 9.259, 5.982], [2.132, 9.616, 1.606], [4.299, 3.724, 10.25], [4.52, 4.353, 2.937], [2.018, 8.724, 8.789], [1.435, 3.674, 0.642], [1.784, 6.831, 3.465], [9.455, 7.564, 8.924], [7.358, 1.705, 7.511], [5.318, 9.073, 1.606], [9.994, 1.09, 1.518]], "O": [[3.246, 3.548, 1.607], [6.171, 7.092, 8.162], [10.519, 2.395, 10.378], [5.036, 0.258, 2.67], [1.568, 0.029, 5.676], [4.834, 5.412, 1.051], [10.478, 4.9, 0.172], [5.2, 2.049, 0.251], [1.757, 8.248, 6.944], [0.693, 6.68, 9.004], [9.806, 0.725, 3.515], [6.979, 7.722, 1.483], [6.203, 5.514, 3.494], [3.276, 5.125, 7.196], [0.572, 5.166, 3.924], [8.503, 0.246, 8.668], [9.099, 5.134, 5.922], [8.824, 8.918, 3.927], [4.452, 2.671, 8.474], [0.185, 7.465, 4.771], [4.217, 0.257, 5.211], [4.069, 9.525, 8.036], [8.809, 6.107, 3.076], [1.738, 5.963, 1.552], [4.585, 7.754, 6.327], [6.03, 0.383, 8.53], [6.241, 3.349, 2.502], [10.588, 9.245, 8.757], [7.267, 7.188, 5.358], [3.516, 8.014, 1.982], [7.631, 8.49, 9.522], [2.578, 4.958, 9.978], [9.658, 9.855, 6.071], [3.749, 10.15, 0.45], [7.891, 3.208, 8.616], [5.66, 5.289, 6.375], [0.549, 8.498, 2.48], [1.796, 0.291, 3.11], [8.633, 7.751, 7.134], [8.791, 3.391, 3.582], [2.271, 0.121, 8.874], [5.646, 8.738, 3.727], [7.103, 0.978, 3.831], [0.492, 2.802, 2.163], [5.096, 7.886, 10.474], [3.275, 7.012, 8.802], [3.616, 5.971, 3.926], [8.994, 9.978, 1.027], [0.909, 0.204, 0.501], [7.636, 4.932, 0.858], [6.067, 2.45, 6.272], [6.51, 10.407, 0.565], [0.239, 1.3, 8.053], [2.523, 2.375, 6.531], [1.772, 8.055, 0.124], [2.432, 8.57, 4.278], [0.762, 4.309, 7.853], [2.496, 2.33, 10.097], [5.283, 5.219, 9.258], [8.271, 5.799, 9.004], [8.274, 2.083, 0.957], [6.79, 9.83, 6.007], [8.921, 1.898, 6.154], [3.904, 3.085, 4.428], [0.765, 2.592, 4.75], [9.664, 7.373, 0.37]], "Zr": [[0.488, 2.783, 6.756], [8.832, 3.792, 10.27], [4.172, 0.727, 9.414], [6.008, 9.062, 7.76], [4.334, 3.419, 6.544], [8.848, 8.042, 2.131]]}}, "run_times": ["melt and quench on the learned potential PET-MAD-S 1.6 (102 atoms): 8,041 s on 4 vCPUs (AMD EPYC).", "r²SCAN+rVV10 relaxation in VASP, 6 runs (97 to 102 atoms): 172 to 469 s each on 16 vCPUs (AMD EPYC).", "r²SCAN response to a field in VASP, 4 runs (99 to 102 atoms): 763 to 1,907 s each on 16 vCPUs (AMD EPYC, Intel Xeon).", "r²SCAN+rVV10 force constants in VASP, 4 runs (99 to 102 atoms): 388 to 820 s each on 16 vCPUs (AMD EPYC, Intel Xeon).", "r²SCAN+rVV10 elastic constants in VASP, 6 runs (97 to 102 atoms): 679 to 1,850 s each on 16 vCPUs (AMD EPYC, Intel Xeon).", "HSE06 levels in VASP, 4 runs (99 to 102 atoms): 176 to 252 s each on 16 vCPUs (AMD EPYC, Intel Xeon).", "r²SCAN optical spectrum in VASP, 4 runs (99 to 102 atoms): 369 to 735 s each on 16 vCPUs (AMD EPYC, Intel Xeon).", "melt and quench on the learned potential PET-MAD-S 1.6 (with VASP's single points, to correct its pressure), 5 runs (97 to 102 atoms): 3,555 to 9,560 s each on 4 vCPUs (AMD EPYC, Intel Xeon)."]}